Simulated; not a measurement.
{"formula": "NaBa2Ni3O6", "space_group": "C2/m", "property": "Bader charges", "method": {"name": "r²SCAN+U (U = 2.4 eV on Ni), with Bader's analysis of the density", "program": "our DFT code", "known_error": "In our tests on over 100 crystals, our DFT code's and VASP's mean charges of an element differed by 0.01 e in the median, and by about 0.3 e at most, in perchlorates, where our DFT code's match a calculation with all the electrons."}, "notes": ["Sites are numbered by element in the order of the structure's list, and are given only where an element's atoms differ by 0.05 e or more.", "A Bader charge is not an oxidation state: in a salt it's usually smaller, and in an alloy it also counts how the atoms share the space.", "Our own script averages the atoms' charges, and gives any maximum of the density on a bond between two like atoms of a non-metal or metalloid to those atoms.", "The remaining notes are on the crystal's structure and ground state.", "In our tests on oxides, the gap in r²SCAN with a U missed measured ones by 0.5 eV on average, and was about as often too wide as too narrow.", "r²SCAN+U can choose the wrong magnetic order, or give one to a crystal that really has none.", "With a U, an order of the d orbitals can distort a crystal far more than it really does."], "caution": "The crystal's structure or ground state is in some doubt; see the notes after the results.", "structure": {"cell": {"a": 8.275, "b": 11.229, "c": 8.228, "beta": 119.15}, "sites": [["Na", "4i", 0.1781, 0, 0.3458], ["Ba", "4g", 0, 0.2717, 0], ["Ba", "4h", 0, 0.2515, 0.5], ["Ni", "4i", 0.1926, 0, 0.9942], ["Ni", "4i", 0.2002, 0, 0.7126], ["Ni", "4i", 0.4959, 0, 0.2865], ["O", "8j", 0.0993, 0.1112, 0.8054], ["O", "8j", 0.1864, 0.388, 0.3666], ["O", "8j", 0.1969, 0.3899, 0.8179]], "relaxed_in": "r²SCAN+U (U = 2.4 eV on Ni)", "starting_structure": "a measured one from the Crystallography Open Database"}, "values": {"mean_charges_e": {"Na": 0.86, "Ba": 1.61, "Ni": 0.99, "O": -1.17}, "charges_of_unlike_sites_e": {"Ni1": 1.13, "Ni2": 0.93, "Ni3": 0.9}, "mean_basin_volumes_Å3": {"Na": 7.6, "Ba": 23.3, "Ni": 11.1, "O": 13.3}}, "ground_state": {"method": "r²SCAN+U", "program": "our DFT code", "energy_above_hull_meV_per_atom": 5, "magnetic_order": "ferromagnetic", "kind_of_order_is_decided_in_this_method": false}, "notes_on_the_results": {"notes": ["The remaining notes are on the crystal's structure and ground state.", "The crystal's relaxation began in space group Fmmm with 24 atoms in the primitive cell, and didn't keep that symmetry.", "The magnetic order is undecided, since the lowest states are too close to rank with confidence.", "The gap depends on the order: in r²SCAN+U and on the same k-points, another state, with opposed spins and no net moment, has a gap that is 0.08 eV wider."]}, "run_times": {"this_property": ["Our DFT code, r²SCAN+U single point with Bader charges (24 atoms, 160 k-points, spin-polarised): 90 s on 16 vCPUs (AMD EPYC)."]}}